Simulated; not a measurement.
{"formula": "LaY2Cu6", "space_group": "P6/mmm", "property": "orbital make-up of the electronic states", "method": {"name": "r²SCAN, with Löwdin's projections of the states", "program": "our DFT code", "known_error": "In our tests on 61 crystals, our DFT code and VASP agreed within 0.05 eV on a centre and 1 point on a share nine times in ten, but another choice of orbitals often changes a share by 10 to 60% of itself, and typically moves a centre by 0.1 eV, or by 0.3 for an early metal's d and 0.7 for a metal's p."}, "notes": ["Our DFT code projects the states on free atoms' orbitals, made orthogonal by Löwdin's method, and our own script averages over energy, so counts and shares are approximate.", "A shell's centre is the mean energy of the middle 80% of its filled states, over all its element's atoms, and its marks are the means around their 10% and 90% points. Its count includes its share of the bonds, so a formally empty shell has one too.", "Energies are from the Fermi level, and states are counted down to −12 eV, or −17 for La 5d and Y 4d. A shell may have gaps between its marks, so its centre is a mean and needn't be a level. Weight in a distant band can pull a mark far out, and the centre too.", "Densities of states are of both spins, and are converged to about 5%, except beside narrow peaks and in dips. Those at the Fermi level are averaged over about 0.1 eV, so beside a steep edge they take in its tail.", "The rest of the states lies in shells that aren't named, such as most elements' outer s, or in no orbital, as between the atoms. Most metals' empty p shells aren't projected on, so their neighbours' counts and shares take in part of that weight.", "The d shells of La and Y are wide enough to take in part of the neighbours' states, so their weight in the filled states and at the Fermi level can be too high.", "The f shell of La is empty in the free atom, so its count is mixed in from other states, and its weight in the filled states and at the Fermi level depends much on the projection."], "structure": {"cell": {"a": 7.338, "c": 3.658}, "sites": [["La", "1a", 0, 0, 0], ["Y", "2c", "1/3", "2/3", 0], ["Cu", "6k", 0.3369, 0, 0.5]], "relaxed_in": "r²SCAN", "starting_structure": "a calculated one from the Alexandria database"}, "values": {"filled_shells": {"La 5d": {"electrons_per_atom": 2.5, "centre_eV": -2.42, "lower_mark_eV": -4.9, "upper_mark_eV": -0.2}, "La 4f": {"electrons_per_atom": 0.2, "centre_eV": -1.93, "lower_mark_eV": -3.9, "upper_mark_eV": -0.2}, "Y 4d": {"electrons_per_atom": 2.2, "centre_eV": -2.3, "lower_mark_eV": -4.7, "upper_mark_eV": -0.2}, "Cu 3d": {"electrons_per_atom": 9.7, "centre_eV": -3.24, "lower_mark_eV": -4.0, "upper_mark_eV": -2.4}}, "states_at_the_fermi_level_per_eV_per_atom": 0.68, "mean_states_per_eV_per_atom_in_ranges_from_the_fermi_level": {"−1.5 to 0 eV": 0.44, "−0.3 to 0 eV": 0.58, "0 to 0.3 eV": 0.65, "0 to 1.5 eV": 0.79}, "shares_at_the_fermi_level_percent": {"Y 4d": 34, "La 5d": 19, "Cu 3d": 8, "La 4f": 3, "the rest": 37}, "states_at_the_fermi_level_per_eV_per_atom_of_its_element": {"La 5d": 1.14, "La 4f": 0.15, "Y 4d": 1.03, "Cu 3d": 0.079}}, "ground_state": {"method": "r²SCAN", "program": "our DFT code", "energy_above_hull_meV_per_atom": 16, "magnetic_order": "none"}, "notes_on_the_results": {"notes": ["Within 1.5 eV of the Fermi level the density of states, per eV and atom and averaged over about 0.1 eV, is highest (1.02) at +1.00 eV. Within 1.5 eV of the Fermi level it is lowest (0.29) at −0.90 eV."]}, "run_times": {"this_property": ["Our DFT code, r²SCAN single point with density of states (9 atoms, 360 k-points, 2,178-point k-mesh for the density of states): 16 s on 16 vCPUs (AMD EPYC)."]}}